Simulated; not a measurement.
{"formula": "Ag2TiF7", "space_group": "C2/c", "property": "refractive index and optical absorption", "method": {"name": "r²SCAN by independent particles, moved to HSE06's gap, without excitons, local fields, phonons or spin–orbit coupling", "program": "dft", "known_error": "We have no test on magnets, and in our tests on 54 other crystals with direct gaps over 1.2 eV, it missed the refractive index measured below the gap by 3% on average."}, "notes": ["In a magnet one shift for all transitions is crude, and those within an ion's own shell, which colour many such crystals, are missing.", "The onsets share the error of HSE06's gap. We have no test on such magnets, and in our tests on 44 magnetic insulators of 3d metals HSE06 missed the measured gap by 0.7 eV on average.", "Coordinates of k are in the reciprocal axes of the conventional cell.", "The remaining notes are on the crystal's structure and ground state.", "r²SCAN can choose the wrong magnetic order, or give one to a crystal that really has none."], "caution": "The crystal's structure or ground state is in some doubt; see the notes after the results.", "structure": {"cell": {"a": 11.533, "b": 6.445, "c": 9.754, "beta": 134.93}, "sites": [["Ag", "8f", 0.1551, 0.1816, 0.2146], ["Ti", "4e", 0, 0.6255, 0.25], ["F", "4e", 0, 0.2785, 0.25], ["F", "8f", 0.1224, 0.4496, 1.0074], ["F", "8f", 0.0481, 0.1473, 0.672], ["F", "8f", 0.2034, 0.467, 0.8342]], "relaxed_in": "r²SCAN", "starting_structure": "a calculated one from the Alexandria database"}, "values": {"refractive_index_at_long_wavelengths": 2.49, "electronic_permittivity": 7.04, "refractive_index_at_589_nm": 1.34, "refractive_index_at_589_nm_by_polarisation": {"at 4° from a": 0.5, "nearly perpendicular to the ab plane": 1.75, "along b": 1.76}, "birefringence_at_long_wavelengths": 2.012, "birefringence_at_589_nm": 1.26, "abbe_number": null, "onset_of_direct_absorption_at_1_per_μm_eV": 1.0, "onset_above_band_gap_eV": 0.08, "onset_of_direct_absorption_at_10_per_μm_eV": 1.04, "direct_absorption_at_589_nm_per_μm": 6.6, "efficiency_of_an_ideal_solar_cell_0.5_μm_thick_by_direct_absorption_percent": 20.2}, "ground_state": {"method": "r²SCAN", "program": "dft", "energy_above_hull_meV_per_atom": 33, "magnetic_order": "antiferromagnetic", "kind_of_order_is_decided_in_this_method": false}, "notes_on_the_results": {"notes": ["Every transition is moved up by 0.44 eV, which makes the least direct gap 1.00 eV, as in HSE06. The band gap in HSE06 is 0.92 eV, and without phonons nothing is absorbed between the two.", "The transition across r²SCAN's least direct gap, at the zone-boundary point k = (1, 0, −0.5), is weak: its Kane energy 2|p|²/m is 0.15 eV, as a mean over polarisations. No transition at that point up to 3.0 eV higher has a mean Kane energy of 1 eV. But absorption is strong just above that gap, so the transition across the least direct gap doesn't describe the edge.", "Some polarisation reaches 1 per μm at 1.00 eV, and at 1.11 eV all of them do, a spread of 0.11 eV. The first polarisation lies at 7° from a and the last nearly perpendicular to the ab plane, 89° apart.", "Up to 8 eV, the mean ε₂, smoothed by 0.1 eV, has 6 peaks, of which the lowest in energy and the most prominent are 23 at 1.1 eV, 0.72 at 2.2 eV, 1.4 at 4.6 eV and 2.1 at 6.7 eV.", "Light of 589 nm lies above the direct gap, so the index there is the real part of a complex one, which we haven't tested and which can change fast with the wavelength. The mean index doesn't rise from 656 nm to 486, where it is 1.34 and 1.32, so it has no Abbe number.", "The mean indices, the absorption, its onsets and the efficiency are from n and k averaged over the three principal polarisations, whose permittivities are the eigenvalues of the complex tensor. The electronic permittivity is the mean of those eigenvalues in the static limit, and so needn't be the mean index squared. At 589 nm the three polarisations have indices of 0.51, 1.75 and 1.76, and coefficients 4πk/λ of 16, 1.5 and 2.3 per μm. The onsets that are given for single polarisations are for linear ones, which needn't be these. Where the polarisations differ much, a real film or powder can be far from their mean, depending on its grains' size and orientation. Strong transitions at lower photon energies push at least one polarisation's ε₁ near or below zero there. Local fields and those transitions' lifetimes would move and weaken that resonance, so the values at this wavelength are only rough.", "Sunlight (AM1.5G) offers 52.1 mA/cm² above the band gap of 0.92 eV, of which a film 500 nm thick on a mirror, with no reflection at its front, absorbs 35.3 by direct transitions. With only the radiative loss of a perfect absorber with that gap, a film's efficiency would be 20.2%.", "At photon energies where a polarisation has a negative ε₁ and an ε₂ under 0.05, it reflects light and hardly absorbs it, so its k counts as zero in the absorption, the onsets and the efficiency. That holds for a uniform film, and for these smeared lines, which have no far tails. Lines with tails could absorb much of that light, and so could a film of very fine grains, unless all three ε₁ are negative. Counting that k would raise the efficiency from 20.2 to 25.7%. Part of the solar current comes from photon energies at which a polarisation has a negative ε₁, and a flat face would reflect over 90% of its light. Leaving those k out would lower the efficiency from 20.2 to 17.2%.", "The remaining notes are on the crystal's structure and ground state.", "The crystal's relaxation moved far from the starting structure.", "The magnetic order is undecided, since the lowest states are too close to rank with confidence.", "The gap depends on the order: in r²SCAN and on the same k-points, another state, with a net moment of 1.0 μB per formula unit, has a gap that is 0.11 eV narrower.", "Without a U, the gap in r²SCAN of a compound with moments on an open d shell can be several times too narrow."]}, "run_times": {"this_property": ["HSE06 single point with band energies (20 atoms, 36 k-points, bands at 4 k-points, spin-polarised): 1.8 min on 16 vCPUs (AMD EPYC).", "PBEsol+U single point, 2 runs (20 atoms, 16 k-points, spin-polarised): 14 to 24 s each on 4 vCPUs (AMD EPYC).", "PBEsol+U search for the lowest filling of the orbitals (20 atoms, 16 k-points, spin-polarised, light settings): 19 s on 4 vCPUs (AMD EPYC).", "HSE06 single point with band energies (20 atoms, 36 k-points, bands at 4 k-points, spin-polarised): 5.8 min on 16 vCPUs (AMD EPYC).", "r²SCAN single point with independent-particle optics, 2 runs (20 atoms, 180 k-points, spin-polarised): 68 s (1 k-point for the optics, 36 empty bands) and 21 min (67 empty bands, k·p interpolation between the k-points) on 16 vCPUs (AMD EPYC).", "Together these used 8.0 vCPU-hours."]}}